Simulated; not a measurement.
{"property": "capture of carriers at a defect's level", "host": "Hf₀.₅Zr₀.₅O₂ in hafnia's polar orthorhombic form, with Hf and Zr in alternate (001) planes", "formula": "HfZrO4", "space_group": "Pc", "defect": "Al on a site of Zr next to C on a site of O", "symbol": "Al_Zr–C_O", "level": "(+1/0)", "lies_on": "site 4 of O's 4 kinds (2 Hf and 2 Zr at a mean 2.19 Å in the crystal)", "method": "Every value is calculated by DFT, and not measured, in our plane-wave PAW DFT code. Each is under its method's name: the screened hybrid HSE06; DD-r²SCAN, which is r²SCAN with a share of 1/ε∞ = 0.205 of unscreened exact exchange; the middle-range hybrid HISS; or plain r²SCAN, whose gap is too narrow. The cell has 144 sites, on r²SCAN's lattice, with one mean-value k-point and smooth cutoffs centred on 510 eV (HSE06 and HISS) and 540 eV (DD-r²SCAN and r²SCAN). Each charge's start came from a search of many sites, shapes and spins in r²SCAN and HSE06, on an earlier build. HSE06 relaxed those starts. To find two states that a downhill path joins, one charge's structure is then given the other charge and relaxed. Each method relaxed both states at those spins, and followed each along the line through the minima, with closed shells kept unpolarised. Lower electronic states were searched for at both minima's structures, and not at the other points. The points take a looser SCF tolerance than the default, which moved a test's energy by under 0.2 meV. Where the carrier leaves its orbital on the defect, the difference of the two curves is extended as a straight line. Levels have Kumagai and Oba's correction (Phys. Rev. B 89, 195205), and count from that method's own band edges. The ions beyond the cell are added, as a second vibration that a point charge displaces, to the relaxation energies, Huang–Rhys factors, light, barriers and cross-sections. Cross-sections follow Alkauskas, Yan and Van de Walle (Phys. Rev. B 90, 075202), on each method's anharmonic curves. All take HSE06's electron–phonon coupling with the bands within 26 meV of the edge, uncorrected for the cell's charge, and a point charge's Sommerfeld factor at HSE06's harmonic mean mass. That analysis is by our own code. There is no spin–orbit coupling, dispersion term, vibrational entropy or narrowing of the gap by vibrations.", "lab_check": {"result": "This kind missed most of the marks that were set before it was compared with measurements. Only its levels passed. The figures are HSE06's, mostly for Si, Ge and GaN, and no gate oxide or silicon nitride was checked.", "levels": "Passed in HSE06 and DD-r²SCAN, and missed in the other two. 55 of 57 were found, and missed by 0.13 eV on average (10% of the gap), and by up to 0.67. DD-r²SCAN's missed by 0.13, HISS's by 0.18 and r²SCAN's by 0.28. Differences within a host missed by 0.14 eV, which is 90% of their mean size, though those over 0.2 eV had the right sign in 93% of pairs. The only three in oxides (Ga₂O₃ and ZnO) were all about 0.4 eV too shallow (34 to 71% of their depth). HSE06's gaps of GaN and AlN are 8% too narrow, and the other hybrids' 5 to 16% too wide. Oxides' gaps may be further off.", "relaxation_energies": "Missed. 20 were too large by 0.17 eV on average (53% of the measured mean), as an offset and not a factor, and the other hybrids' were larger still. In GaN about 0.07 eV of that comes from how the measured ones are defined. Changes within a host were good to 28%, and those over 0.1 eV had the right sign in 96% of pairs. Ten phonon energies were 37% too low, largely as they leave out the ions beyond the cell.", "light": "Missed. All 16 energies were too low, by 0.45 eV on average (17%; DD-r²SCAN's missed by 12% and HISS's by 11%) and by up to 1.3 in ZnO, though changes over 0.2 eV within a host all had the right sign. Ten widths in GaN were within 11% on average, but their order was unreliable.", "cross_sections": "Missed badly. 30 of 44 got a value. The 16 that release under three times their relaxation energy were off by a median factor of 10, and by up to 10⁵. The other 14 were off by a median factor of about 6,000, and by up to 10¹⁰ or more, nearly all too low, as were all 7 at attractive centres.", "barriers": "Missed. The cross-sections' own had a value for only 11, which missed by 0.02 eV on average, or as much as their size. Of the 16 classical barriers on the curves, 8 were under 0.1 eV, and the rest were 0.12 to 2.3 eV. So a high barrier or a small cross-section here doesn't show that the real capture is slow."}, "known_error": "A random sample, of 69 levels of 25 defects, was repeated in HSE06 in a cell about twice as large, at one k-point. In gaps over 2 eV the levels moved by 0.3% of the gap on average, the relaxation energies by 1.5% of their mean and the barriers by 5% of theirs. In narrower gaps those were 1.3%, 7% and 27%, the last mostly in a few cases. Cross-sections typically moved under twofold, but at worst by over 10⁵ (in Ge). By the later, fuller set of those repeats, about one in nine distances between the minima, and one in seven Huang–Rhys factors, moved by 10% or more. Searching 26 crossings in all coordinates changed their barriers by about 20% of their mean, and lowered 5 by over 0.1 eV. In a small cell, VASP's HSE06 repeated 172 sums of the two relaxation energies to 0.3% of their mean in the wider gaps, and to 0.5% in the narrower. In one more it ended in another electronic state, and was 55% higher. A barrier that rests on an extended curve is rough. Searching 61 defects again, with three times the random moves, found a lower state at 7 of their 183 stable charges (4%).", "definitions": "Q is the mass-weighted distance along the straight line from the higher charge's minimum (x = 0) to the lower's (x = 1). A charge's relaxation energy is its energy at the other's structure above its own minimum. Its phonon energy is from the cell's curvature along Q about that minimum, and its Huang–Rhys factor counts the phonons in its relaxation. A barrier on the curves is the least classical energy at which the two states meet, with the carrier at its band's edge. Tunnelling or a crossing off the line can make a real activation energy far lower, and a repulsive centre's field adds to it. Marcus's is (released − λ)²/4λ, for the mean relaxation energy λ, where the two are within twofold. A capture is inverted if it releases more than the final charge's relaxation energy. Light's energies are vertical ones, between the level and that band's edge. They're given where they lie in the gap and both charges keep the carrier on the defect, and don't show that it glows. A width is at half height, for a Gaussian. It takes one vibration along the line for all those in the cell, and so is narrower than they would give wherever soft and stiff ones both take part. A cross-section is for direct capture by many phonons alone, into one final structure, and is the coefficient over √(3kT/m), with the density-of-states mass. It leaves out capture through excited or hydrogen-like states, other vibrations, Auger capture and light, so a real one can be far larger. The carrier is taken to be in its band, though many oxides trap holes by themselves. A host's atom between the sites, with an empty site beside it, has sometimes just swung aside by about 1 Å, with its bonds whole. A small v is a vacancy.", "notes_with_values_in_HSE06_unless_they_name_another_method": ["In this host HSE06 traps a hole with no defect, about 0.35 eV from its band's edge. So a defect binds one only by as much as its level is deeper than that.", "Some of these results are doubtful; see the notes after them."], "band_gap_eV": {"HSE06": 5.62, "DD-r²SCAN": 6.33, "HISS": 6.49, "r²SCAN": 4.47}, "level_above_valence_band_eV": {"HSE06": 3.61, "DD-r²SCAN": 3.89, "HISS": 4.2, "r²SCAN": 2.73}, "distance_between_the_minima_u½Å": {"HSE06": 3.8, "DD-r²SCAN": 3.8, "HISS": 3.76, "r²SCAN": 3.78}, "longest_move_of_an_atom_Å": {"HSE06": 0.31, "DD-r²SCAN": 0.31, "HISS": 0.3, "r²SCAN": 0.31}, "part_of_each_relaxation_energy_from_ions_beyond_the_cell_eV": 0.29, "states": [{"charge": 1, "net_spin_μB": 0, "structure_in_HSE06": "One Al lies 0.88 Å from a 7-fold site of Zr, with 4 O at 1.80 to 2.10 Å and 1 C at 2.01 Å. One C lies between the sites, with 1 O at 1.30 Å, 1 Al at 2.01 Å and 1 Hf at 2.37 Å. A 4-fold site of O is empty, 3.02 Å from the Al and 1.38 Å from the C. Those two atoms are 2.01 Å apart.", "relaxation_energy_eV": {"HSE06": 1.54, "DD-r²SCAN": 1.59, "HISS": 1.67, "r²SCAN": 1.41}, "phonon_energy_meV": {"HSE06": 28, "DD-r²SCAN": 29, "HISS": 30, "r²SCAN": 27}, "Huang_Rhys_factor": {"HSE06": 48.0, "DD-r²SCAN": 49.0, "HISS": 50.0, "r²SCAN": 45.0}}, {"charge": 0, "net_spin_μB": 1, "structure_in_HSE06": "One Al lies 0.57 Å from a 7-fold site of Zr, with 3 O at 1.81 to 1.84 Å and 1 C at 1.95 Å. One C lies between the sites, with 1 O at 1.42 Å, 1 Al at 1.95 Å, 1 Hf at 2.26 Å and 1 Zr at 2.66 Å. A 4-fold site of O is empty, 2.71 Å from the Al and 1.13 Å from the C. Those two atoms are 1.95 Å apart.", "relaxation_energy_eV": {"HSE06": 1.42, "DD-r²SCAN": 1.48, "HISS": 1.55, "r²SCAN": 1.33}, "phonon_energy_meV": {"HSE06": 29, "DD-r²SCAN": 29, "HISS": 30, "r²SCAN": 28}, "Huang_Rhys_factor": {"HSE06": 43.0, "DD-r²SCAN": 44.0, "HISS": 45.0, "r²SCAN": 41.0}}], "electron_capture": {"reaction": "Al_Zr–C_O(+1) + e⁻ → Al_Zr–C_O(0)", "centre": "attractive", "energy_released_eV": {"HSE06": 2.0, "DD-r²SCAN": 2.44, "HISS": 2.29, "r²SCAN": 1.74}, "barrier_rests_on_an_extended_curve_in": "HSE06 and r²SCAN", "barrier_on_the_curves_eV": {"HSE06": 0.09, "r²SCAN": 0.04}, "Marcus's_barrier_eV": {"HSE06": 0.05, "DD-r²SCAN": 0.13, "HISS": 0.07, "r²SCAN": 0.02}, "emitted_light_eV": {"HSE06": 0.59, "DD-r²SCAN": 0.95, "HISS": 0.74, "r²SCAN": 0.41}, "its_width_at_0_K_eV": {"DD-r²SCAN": 0.51, "HISS": 0.53}, "absorbed_light_that_frees_the_carrier_eV": {"HSE06": 3.54, "DD-r²SCAN": 4.03, "HISS": 3.96, "r²SCAN": 3.15}, "doubts_on_the_cross_section": "With the coupling at Al_Zr–C_O(+1) instead, HSE06 gives 3.1e-16 cm². A value over 2.4e-14 cm² passes what s-wave scattering allows at 300 K, so it only shows that the capture is very fast.", "direct_multiphonon_cross_section_at_300_K_cm²": {"HSE06": 2.5e-14, "DD-r²SCAN": 6.4e-16, "HISS": 8.4e-15, "r²SCAN": 7.7e-14}, "its_range_among_the_hybrids_in_decades": 1.6, "in_HSE06": {"coupling_eV_per_u½Å": 0.026, "coupling_taken_at": "Al_Zr–C_O(0)", "Sommerfeld_factor_at_300_K": 9.2, "coefficient_at_300_K_cm³_per_s": 2.2e-07, "cross_section_cm²": {"150 K": 2.8e-14, "450 K": 2.6e-14}, "its_activation_energy_near_300_K_eV": 0.0}}, "hole_capture": {"reaction": "Al_Zr–C_O(0) + h⁺ → Al_Zr–C_O(+1)", "centre": "neutral", "energy_released_eV": {"HSE06": 3.61, "DD-r²SCAN": 3.89, "HISS": 4.2, "r²SCAN": 2.73}, "Marcus's_barrier_eV": {"HSE06": 0.77, "DD-r²SCAN": 0.9, "HISS": 1.04, "r²SCAN": 0.33}, "emitted_light_eV": {"HSE06": 2.08, "DD-r²SCAN": 2.3, "HISS": 2.53, "r²SCAN": 1.31}, "its_width_at_0_K_eV": {"HSE06": 0.56, "DD-r²SCAN": 0.57, "HISS": 0.59, "r²SCAN": 0.53}, "absorbed_light_that_frees_the_carrier_eV": {"HSE06": 5.03, "DD-r²SCAN": 5.38, "HISS": 5.76, "r²SCAN": 4.06}, "direct_multiphonon_cross_section_at_300_K_cm²": {"HSE06": 9.4e-24, "DD-r²SCAN": "under 1e-24", "HISS": "under 1e-24", "r²SCAN": 2.7e-19}, "in_HSE06": {"coupling_eV_per_u½Å": 0.0087, "coupling_taken_at": "Al_Zr–C_O(+1)", "Sommerfeld_factor_at_300_K": 1.0, "coefficient_at_300_K_cm³_per_s": 6.9e-17, "cross_section_cm²": {"150 K": "under 1e-24", "450 K": 2.3e-22}, "its_activation_energy_near_300_K_eV": 0.18}}, "agreement_between_methods": {"the_level_lies": {"in the gap's upper half": "HSE06, DD-r²SCAN, HISS and r²SCAN"}, "the_lower_barrier_on_the_curves_is": {"the electron's": "HSE06, DD-r²SCAN, HISS and r²SCAN"}, "the_electron's_capture_is": {"inverted": "HSE06, DD-r²SCAN, HISS and r²SCAN"}, "the_hole's_capture_is": {"inverted": "HSE06, DD-r²SCAN, HISS and r²SCAN"}, "range_of_λ_among_the_hybrids_as_percent_of_its_mean": 9}, "atoms_in_HSE06": {"orbital_that_takes_the_carrier": "By Löwdin's projections at x = 0.5 and one k-point, which can make like atoms differ, it has 53% on C1 (mostly p), 11% on O1 (mostly p), 8% on Zr1 (mostly d), 5% on O7 (mostly p) and 5% on Hf2 (mostly d), and 2% on the half of the atoms that is furthest from the defect.", "bonds_and_near_distances_that_change_most_Å_from_+1_to_0": ["O5–Al1 2.099 → 2.628", "Zr1–C1 3.055 → 2.657", "O1–C1 1.299 → 1.425", "O7–Hf3 2.234 → 2.114", "Hf2–C1 2.369 → 2.256", "O8–Zr3 2.395 → 2.287"], "columns": "atom | place at x = 0, in Å from the defect's middle | move to x = 1, in Å | moments at x = 0 and 1, in μB | Bader charges likewise", "nearest_atoms": ["Al1 | 1.02 -0.79 1.02 | -0.18 0.18 -0.17 | 0.00 0.03 | 2.55 2.53", "C1 | -0.45 -0.23 -0.23 | -0.17 0.24 -0.07 | 0.00 0.51 | -0.09 -0.74", "O1 | -1.31 -1.20 -0.26 | -0.06 0.00 -0.06 | 0.00 0.12 | -1.32 -1.27", "O2 | 1.88 0.62 1.73 | -0.02 -0.04 0.00 | 0.00 0.00 | -1.50 -1.51", "O3 | 1.38 -2.08 -0.21 | -0.02 0.06 0.05 | 0.00 0.01 | -1.48 -1.50", "O4 | -0.08 -1.38 2.35 | 0.02 0.04 -0.07 | 0.00 0.00 | -1.49 -1.50", "O5 | 2.42 -1.88 2.15 | 0.12 -0.13 0.14 | 0.00 0.00 | -1.46 -1.40", "Hf1 | 0.91 2.02 -2.06 | -0.02 -0.02 0.01 | 0.00 0.02 | 2.76 2.76", "Hf2 | -1.88 -0.30 -2.12 | -0.01 -0.01 -0.03 | 0.00 0.06 | 2.67 2.66", "Zr1 | -2.23 2.10 0.61 | 0.04 -0.13 -0.07 | 0.00 0.10 | 2.70 2.67", "O8 | -3.10 0.74 -0.77 | -0.13 -0.07 -0.04 | 0.00 0.01 | -1.40 -1.39", "O9 | -1.26 3.60 -0.32 | 0.00 -0.03 0.01 | 0.00 0.00 | -1.38 -1.38", "Hf3 | 0.79 2.00 2.97 | 0.00 0.00 0.05 | 0.00 0.01 | 2.79 2.79", "Zr2 | -2.20 -3.11 0.54 | 0.03 0.09 -0.02 | 0.00 0.02 | 2.74 2.74", "Zr3 | -4.79 -0.36 0.52 | -0.01 0.01 -0.03 | 0.00 0.00 | 2.75 2.74"]}, "curves_in_HSE06": {"columns": "x | Q in u½Å | the cell's energy in eV above its own minimum, of Al_Zr–C_O(+1) | of Al_Zr–C_O(0). Brackets mark a point that the curve leaves out, as one charge's electrons are changing their state there or before it, and a dash one that wasn't obtained.", "points": ["-1.06 | -4.04 | 2.693 | –", "-0.85 | -3.25 | 1.476 | –", "-0.62 | -2.35 | 0.658 | (2.513)", "-0.33 | -1.26 | 0.166 | (1.853)", "0.00 | 0.00 | 0.000 | 1.130", "0.25 | 0.95 | 0.080 | 0.675", "0.50 | 1.90 | 0.314 | 0.318", "0.75 | 2.85 | 0.702 | 0.084", "1.00 | 3.80 | 1.252 | 0.000", "1.33 | 5.05 | 2.232 | 0.162", "1.62 | 6.17 | 3.377 | 0.619", "1.92 | 7.29 | 4.769 | 1.417", "2.22 | 8.43 | 6.409 | 2.617"]}, "host_crystal": {"primitive_cell_Å": ["0.0000 5.0511 0.0000", "-0.0077 0.0000 5.0781", "5.2654 0.0000 -0.0080"], "supercell_matrix": [[-2, 1, -1], [1, -2, -1], [-1, -2, 1]], "nearest_image_Å": 12.5, "means_over_directions_in_r²SCAN": {"optical_permittivity": 4.88, "static_permittivity": 23.6, "mean_longitudinal_optical_phonon_meV": 83}, "masses_of_one_band_and_valley_in_HSE06": {"electron": {"density_of_states": 1.8, "harmonic_mean": 1.8}, "hole": {"density_of_states": 2.5, "harmonic_mean": 1.7}}}, "notes_on_the_results": {"notes_with_values_in_HSE06_unless_they_name_another_method": ["In Al_Zr–C_O(+1), C has left its site.", "Al_Zr–C_O(+1) is never the lowest charge (a negative U), by at least 0.03 eV: +2 and 0 are equal at 3.39 eV from the valence band's edge, though their lowest states and its own aren't all on one kind of site.", "This Al_Zr–C_O(0) lies 0.25 eV above the lowest that was found at that charge, which lies on site 1 of O's 4 kinds (1 Hf and 2 Zr at a mean 2.11 Å in the crystal). The level between the two charges' lowest states, which needs a change of site, is at 3.36 eV from the valence band's edge.", "In Al_Zr–C_O(0), C has left its site."]}, "run_times": ["HSE06 relaxation and search for lower electronic states in our DFT code, 4 runs (144 atoms): 28 to 35 s each on one H100.", "HSE06 in our DFT code: both charges' relaxations, the points of both curves, and the searches for lower electronic states (144 atoms): 249 s on one H100.", "HSE06 relaxation of the perfect supercell, and band edges in the primitive cell, in our DFT code (144 atoms): 24 s on one H200.", "HSE06 electron–phonon couplings with the band edges in our DFT code (144 atoms): 149 s on one H100.", "DD-r²SCAN in our DFT code: both charges' relaxations, the points of both curves, and the searches for lower electronic states (144 atoms): 331 s on one H100.", "DD-r²SCAN relaxation of the perfect supercell, and band edges in the primitive cell, in our DFT code (144 atoms): 24 s on one H200.", "HISS in our DFT code: both charges' relaxations, the points of both curves, and the searches for lower electronic states (144 atoms): 379 s on one H100.", "HISS relaxation of the perfect supercell, and band edges in the primitive cell, in our DFT code (144 atoms): 34 s on one H200.", "r²SCAN in our DFT code: both charges' relaxations, the points of both curves, and the searches for lower electronic states (144 atoms): 1,238 s on 32 vCPUs (Intel Xeon 6975P-C).", "r²SCAN relaxation of the perfect supercell, and band edges in the primitive cell, in our DFT code (144 atoms): 17 s on 32 vCPUs (AMD EPYC)."]}